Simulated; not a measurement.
{"formula": "LiAlSi2O6", "space_group": "C2/c", "property": "the elastic constants, and the bulk, shear and Young's moduli", "method": {"name": "small strains, starting from the crystal as relaxed in r²SCAN", "program": "our DFT code", "run_in": "r²SCAN", "as_run": ["Our DFT code strained the relaxed crystal, in r²SCAN."], "in_general": "The cell is strained slightly along each independent direction, its atoms are relaxed, and the elastic constants are read from the stresses, in the ground state's own method and magnetic order. The moduli are Hill's means for a dense polycrystal at 0 K. They say how a perfect crystal gives at first, and nothing of when it yields or breaks. Our DFT code, VASP or ABINIT gives the forces and stresses, and our own scripts fit the constants to them. Outside our DFT code they also relax the atoms, and they correct VASP's stress for its cutoff."}, "notes": ["Our DFT code strained the relaxed crystal, in r²SCAN."], "values": {"bulk_modulus_in_GPa": 147, "shear_modulus_in_GPa": 85, "Young's_modulus_in_GPa": 215}, "structure": {"cell": {"a": 9.495, "b": 8.387, "c": 5.221, "beta": 110.42}, "sites": [["Li", "4e", 0, 0.2284, 0.25], ["Al", "4e", 0, 0.593, 0.25], ["Si", "8f", 0.2061, 0.0937, 0.7416], ["O", "8f", 0.1095, 0.4171, 0.1417], ["O", "8f", 0.1348, 0.2674, 0.7], ["O", "8f", 0.1441, 0.016, 0.4364]], "relaxed_in": "r²SCAN", "starting_structure": "a measured one from the Crystallography Open Database"}, "notes_on_the_results": {"notes": ["Elastic constants in GPa (atoms relaxed under strains of about 1%, x along a and y in the plane of a and b): C₁₁ = 229, C₁₂ = 96.9, C₁₃ = 106, C₂₂ = 230, C₂₃ = 91.5, C₃₃ = 287, C₄₄ = 104, C₅₅ = 104, C₆₆ = 83.4, C₁₅ = 33.6, C₂₅ = 2.1, C₃₅ = −15.8, C₄₆ = 2.4.", "A polycrystal, by Hill's mean: bulk modulus 147 GPa, shear modulus 85.4 GPa, Young's modulus 215 GPa, Poisson's ratio 0.26."]}, "run_times": {"this_calculation": ["Our DFT code, r²SCAN relaxation in a fixed cell for the elastic constants, 9 runs (20 atoms, 96 k-points): from 14 s (3 steps) to 81 s (10 steps) on 16 vCPUs, summing to 5.7 min."]}}